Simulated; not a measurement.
{"formula": "NH4(HF)7F", "space_group": "P2_1/c", "property": "electric field gradients and quadrupole couplings", "method": {"name": "r²SCAN+rVV10", "program": "dft", "known_error": "In our tests on 74 crystals, 83 quadrupole couplings of various elements lay typically 10% from the measured ones, and within 25% four times in five, though small ones can be far off."}, "notes": ["The gradients are for atoms at rest. Vzz is the tensor's principal value of largest size. A coupling is the size of eQVzz/h, for the isotope's tabulated quadrupole moment Q (Stone, IAEA, INDC(NDS)-0833, 2021). A site's number counts its element's sites in the structure's order.", "Our tests had no ²H, and no ¹⁴N in a molecule. Where water or a CH₃, NH₃ or NH₄ group turns, a measured coupling is an average, and can be far smaller.", "The remaining notes are on the crystal's structure and ground state.", "In a crystal of molecules, the gap in r²SCAN+rVV10 was typically 35 to 45% narrower than by G₀W₀ in our tests."], "structure": {"cell": {"a": 6.743, "b": 7.462, "c": 13.818, "beta": 105.85}, "sites": [["N", "4e", 0.0903, 0.1107, 0.1648], ["H", "4e", 0.0193, 0.6634, 0.3047], ["H", "4e", 0.0446, 0.1736, 0.438], ["H", "4e", 0.0606, 0.522, 0.6495], ["H", "4e", 0.0895, 0.1759, 0.0996], ["H", "4e", 0.2041, 0.5789, 0.9346], ["H", "4e", 0.2321, 0.1243, 0.2148], ["H", "4e", 0.3149, 0.706, 0.2366], ["H", "4e", 0.3744, 0.0852, 0.8465], ["H", "4e", 0.3822, 0.6572, 0.5399], ["H", "4e", 0.4318, 0.0008, 0.6614], ["H", "4e", 0.4859, 0.1716, 0.5652], ["F", "4e", 0.0025, 0.2129, 0.9589], ["F", "4e", 0.0843, 0.5057, 0.8985], ["F", "4e", 0.2185, 0.7213, 0.7588], ["F", "4e", 0.2379, 0.1051, 0.8046], ["F", "4e", 0.3716, 0.6884, 0.9789], ["F", "4e", 0.3725, 0.1483, 0.6013], ["F", "4e", 0.4082, 0.5519, 0.5843], ["F", "4e", 0.4806, 0.6069, 0.2037]], "relaxed_in": "r²SCAN+rVV10", "starting_structure": "a calculated one from the Materials Project"}, "values": {"sites": {"N": {"Vzz_1e21_V_per_m2": 0.22, "asymmetry": 0.39, "Vzz_axis": "at 13° to the line to its nearest atom, an H", "isotope": "14N", "quadrupole_coupling_size_MHz": 0.107, "highest_NQR_line_MHz": 0.091}, "H1": {"Vzz_1e21_V_per_m2": 3.01, "asymmetry": 0.01, "isotope": "2H", "quadrupole_coupling_size_MHz": 0.208, "highest_NQR_line_MHz": 0.157}, "H2": {"Vzz_1e21_V_per_m2": 3.13, "asymmetry": 0.02, "isotope": "2H", "quadrupole_coupling_size_MHz": 0.216, "highest_NQR_line_MHz": 0.163}, "H3": {"Vzz_1e21_V_per_m2": 3.15, "asymmetry": 0.0, "isotope": "2H", "quadrupole_coupling_size_MHz": 0.218, "highest_NQR_line_MHz": 0.164}, "H4": {"Vzz_1e21_V_per_m2": 3.07, "asymmetry": 0.01, "isotope": "2H", "quadrupole_coupling_size_MHz": 0.212, "highest_NQR_line_MHz": 0.16}, "H5": {"Vzz_1e21_V_per_m2": 2.29, "asymmetry": 0.02, "isotope": "2H", "quadrupole_coupling_size_MHz": 0.158, "highest_NQR_line_MHz": 0.119}, "H6": {"Vzz_1e21_V_per_m2": 3.19, "asymmetry": 0.01, "isotope": "2H", "quadrupole_coupling_size_MHz": 0.22, "highest_NQR_line_MHz": 0.166}, "H7": {"Vzz_1e21_V_per_m2": 3.26, "asymmetry": 0.01, "isotope": "2H", "quadrupole_coupling_size_MHz": 0.226, "highest_NQR_line_MHz": 0.17}, "H8": {"Vzz_1e21_V_per_m2": 3.36, "asymmetry": 0.01, "isotope": "2H", "quadrupole_coupling_size_MHz": 0.232, "highest_NQR_line_MHz": 0.175}, "H9": {"Vzz_1e21_V_per_m2": 2.49, "asymmetry": 0.04, "isotope": "2H", "quadrupole_coupling_size_MHz": 0.172, "highest_NQR_line_MHz": 0.131}, "H10": {"Vzz_1e21_V_per_m2": 2.18, "asymmetry": 0.06, "isotope": "2H", "quadrupole_coupling_size_MHz": 0.151, "highest_NQR_line_MHz": 0.115}, "H11": {"Vzz_1e21_V_per_m2": 1.44, "asymmetry": 0.12, "isotope": "2H", "quadrupole_coupling_size_MHz": 0.099, "highest_NQR_line_MHz": 0.077}, "F1": {"Vzz_1e21_V_per_m2": 20.0, "asymmetry": 0.1}, "F2": {"Vzz_1e21_V_per_m2": 17.9, "asymmetry": 0.24}, "F3": {"Vzz_1e21_V_per_m2": 20.3, "asymmetry": 0.07}, "F4": {"Vzz_1e21_V_per_m2": 21.0, "asymmetry": 0.01}, "F5": {"Vzz_1e21_V_per_m2": -8.78, "asymmetry": 0.14}, "F6": {"Vzz_1e21_V_per_m2": 14.0, "asymmetry": 0.56}, "F7": {"Vzz_1e21_V_per_m2": 17.7, "asymmetry": 0.31}, "F8": {"Vzz_1e21_V_per_m2": 16.9, "asymmetry": 0.36}}}, "ground_state": {"method": "r²SCAN+rVV10", "program": "dft", "energy_above_hull_meV_per_atom": 1, "magnetic_order": "none"}, "notes_on_the_results": {"notes": ["By Löwdin's projections, N's p orbital along the axis of Vzz holds 1.40 electrons, and the two across it 1.41 each on average. These counts move charge from anions to cations, so they compare only between sites with like neighbours, and to about 0.03 electron. In our tests an imbalance of under 0.2 electron followed the gradient poorly."]}, "run_times": {"this_property": ["r²SCAN+rVV10 single point with electric field gradients (80 atoms, 75 k-points): 13 s on 16 vCPUs (AMD EPYC).", "r²SCAN+rVV10 single point (80 atoms, 75 k-points): 57 s on 16 vCPUs (Intel Xeon).", "Together these used 19 vCPU-minutes."]}}